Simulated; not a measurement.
{"formula": "CrFe3Pt12", "space_group": "P4/mmm", "property": "orbital make-up of the electronic states", "method": {"name": "r²SCAN, with Löwdin's projections of the states", "program": "our DFT code", "known_error": "In our tests on 61 crystals, our DFT code and VASP agreed within 0.05 eV on a centre and 1 point on a share nine times in ten, but another choice of orbitals often changes a share by 10 to 60% of itself, and typically moves a centre by 0.1 eV, or by 0.3 for an early metal's d and 0.7 for a metal's p."}, "notes": ["Our DFT code projects the states on free atoms' orbitals, made orthogonal by Löwdin's method, and our own script averages over energy, so counts and shares are approximate.", "A shell's centre is the mean energy of the middle 80% of its filled states, over all its element's atoms, and its marks are the means around their 10% and 90% points. Its count includes its share of the bonds, so a formally empty shell has one too.", "Energies are from the Fermi level, and states are counted down to −12 eV, or −17 for Cr 3d. A shell may have gaps between its marks, so its centre is a mean and needn't be a level. Weight in a distant band can pull a mark far out, and the centre too.", "Densities of states are of both spins, and are converged to about 5%, except beside narrow peaks and in dips. Those at the Fermi level are averaged over about 0.1 eV, so beside a steep edge they take in its tail.", "The rest of the states lies in shells that aren't named, such as most elements' outer s, or in no orbital, as between the atoms. Most metals' empty p shells aren't projected on, so their neighbours' counts and shares take in part of that weight.", "These states are calculated without spin–orbit coupling, which would split Pt 5d.", "The remaining notes are on the crystal's structure and ground state.", "r²SCAN can give a metal moments that are too large, or that the real one lacks, and can choose the wrong order."], "values": {"filled_shells": {"Cr 3d": {"electrons_per_atom": 4.9, "centre_eV": -1.98, "lower_mark_eV": -5.2, "upper_mark_eV": -0.3}, "Fe 3d": {"electrons_per_atom": 6.3, "centre_eV": -4.15, "lower_mark_eV": -6.2, "upper_mark_eV": -1.3}, "Pt 5d": {"electrons_per_atom": 9.0, "centre_eV": -3.67, "lower_mark_eV": -6.2, "upper_mark_eV": -1.1}}, "states_at_the_fermi_level_per_eV_per_atom": 0.87, "mean_states_per_eV_per_atom_in_ranges_from_the_fermi_level": {"−1.5 to 0 eV": 0.91, "−0.3 to 0 eV": 0.86, "0 to 0.3 eV": 0.81, "0 to 1.5 eV": 0.81}, "shares_at_the_fermi_level_percent": {"Pt 5d": 73, "Fe 3d": 11, "Cr 3d": 8, "the rest": 8}, "states_at_the_fermi_level_per_eV_per_atom_of_its_element": {"Cr 3d": 1.1, "Fe 3d": 0.5, "Pt 5d": 0.85}}, "structure": {"cell": {"a": 3.896, "c": 15.493}, "sites": [["Cr", "1a", 0, 0, 0], ["Fe", "1b", 0, 0, 0.5], ["Fe", "2g", 0, 0, 0.2505], ["Pt", "1c", 0.5, 0.5, 0], ["Pt", "1d", 0.5, 0.5, 0.5], ["Pt", "2h", 0.5, 0.5, 0.2508], ["Pt", "4i", 0, 0.5, 0.1271], ["Pt", "4i", 0, 0.5, 0.3754]], "relaxed_in": "r²SCAN", "starting_structure": "a calculated one from the Alexandria database"}, "ground_state": {"method": "r²SCAN", "program": "our DFT code", "energy_above_hull_meV_per_atom": 0, "magnetic_order": "antiferromagnetic"}, "notes_on_the_results": {"notes": ["Within 1.5 eV of the Fermi level the density of states, per eV and atom and averaged over about 0.1 eV, is highest (1.62) at +0.80 eV. It stays above half of that from +0.58 to +0.97 eV. Within 1.5 eV of the Fermi level it is lowest (0.47) at the upper end of that range."]}, "run_times": {"this_property": ["Our DFT code, r²SCAN single point with density of states (32 atoms, 147 k-points, 720-point k-mesh for the density of states, spin-polarised): 7.3 min on 16 vCPUs (Intel Xeon)."]}}